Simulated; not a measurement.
{"formula": "Zn2CoBr6", "space_group": "Ibam", "property": "electric field gradients and quadrupole couplings", "method": {"name": "r²SCAN+U+rVV10 (U = 2.3 eV on Co)", "program": "dft", "known_error": "In our tests on 74 crystals, none a known magnet or with a U, 83 quadrupole couplings lay typically 10% from the measured ones, but small ones can be far off, and in four salts with nearly degenerate d orbitals Fe's Mössbauer splittings were mostly 1.6 to 3 times too large."}, "notes": ["The gradients are for atoms at rest. Vzz is the tensor's principal value of largest size. A coupling is the size of eQVzz/h, for the isotope's tabulated quadrupole moment Q (Stone, IAEA, INDC(NDS)-0833, 2021). A site's number counts its element's sites in the structure's order.", "The gradients are those of the magnetic state, whose order, uneven filling of the orbitals or slight distortion can give a site a gradient or an asymmetry that the structure's symmetry forbids. Where it makes a site's atoms differ, the largest is given. An NQR line leaves out the hyperfine field of that order, which would split it.", "The remaining notes are on the crystal's structure and ground state.", "In our tests on five chlorides and bromides, the gap in r²SCAN with a U was up to 1.5 eV too narrow.", "r²SCAN+U+rVV10 can choose the wrong magnetic order, or give one to a crystal that really has none."], "caution": "Some of these results are doubtful; see the notes after them.", "structure": {"cell": {"a": 6.414, "b": 13.457, "c": 12.584}, "sites": [["Zn", "8j", 0.1017, 0.176, 0], ["Co", "4a", 0, 0, 0.25], ["Br", "8j", 0.2299, 0.346, 0], ["Br", "16k", 0.2487, 0.3973, 0.3427]], "relaxed_in": "r²SCAN+U+rVV10 (U = 2.3 eV on Co)", "starting_structure": "a calculated one from the Alexandria database"}, "values": {"sites": {"Zn": {"Vzz_1e21_V_per_m2": 1.42, "asymmetry": 0.5, "isotope": "67Zn", "quadrupole_coupling_size_MHz": 4.17, "highest_NQR_line_MHz": 1.2}, "Co": {"Vzz_1e21_V_per_m2": 3.07, "asymmetry": 0.6, "isotope": "59Co", "quadrupole_coupling_size_MHz": 31.2, "highest_NQR_line_MHz": 6.44}, "Br1": {"Vzz_1e21_V_per_m2": -27.2, "asymmetry": 0.6, "Vzz_axis": "along c", "isotope": "79Br", "quadrupole_coupling_size_MHz": 203, "highest_NQR_line_MHz": 107}, "Br2": {"Vzz_1e21_V_per_m2": -23.6, "asymmetry": 0.81, "Vzz_axis": "at 88° to its shortest bond (to Zn)", "isotope": "79Br", "quadrupole_coupling_size_MHz": 176, "highest_NQR_line_MHz": 97.2}}}, "ground_state": {"method": "r²SCAN+U+rVV10", "program": "dft", "energy_above_hull_meV_per_atom": 38, "magnetic_order": "antiferromagnetic"}, "notes_on_the_results": {"notes": ["By Löwdin's projections, Br1's p orbital along the axis of Vzz holds 1.98 electrons, and the two across it 1.80 each on average; Br2's p orbital along the axis of Vzz holds 1.97 electrons, and the two across it 1.80 each on average. These counts move charge from anions to cations, so they compare only between sites with like neighbours, and to about 0.03 electron. In our tests an imbalance of under 0.2 electron followed the gradient poorly.", "Where the asymmetry is near 1, Vzz's sign and axis say little.", "The remaining notes are on the crystal's structure and ground state.", "The crystal's relaxation moved far from the starting structure.", "The crystal's relaxation began in space group C2/c with 18 atoms in the primitive cell, and ended within 0.03 Å of the higher symmetry of space group Ibam.", "The electrons with a U may settle in several states, and this is the lowest that a search found in this cell."]}, "run_times": {"this_property": ["r²SCAN+U+rVV10 single point with electric field gradients (18 atoms, 80 k-points, spin-polarised): 78 s on 16 vCPUs (Intel Xeon).", "r²SCAN+U+rVV10 single point (18 atoms, 80 k-points, spin-polarised): 97 s on 16 vCPUs (Intel Xeon).", "Together these used 47 vCPU-minutes."]}}